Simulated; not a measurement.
{"formula": "Bi2NiZrO6", "space_group": "P2_1/c", "property": "phonon spectrum", "method": {"name": "harmonic phonons by finite displacements in r²SCAN+U", "program": "The DFT code for the forces and phonopy 4.13 for the interpolation, with our own scripts for the force constants and sums", "known_error": "In our tests of r²SCAN on magnetic insulators, mostly with a U, the highest optical frequency at Γ, without any longitudinal shift, was typically 1% from the measured one and at worst 35% (17 crystals), and the entropy, which lacks the spins' part, up to 22% too low (4)."}, "notes": ["The force constants are from frozen waves at 8 distinct wavevectors, on a superlattice that is at least 11 Å across.", "The LO–TO splitting is from Born charges and ε∞ found by perturbation theory with PBEsol+U, on the crystal as relaxed in PBEsol+U, with a U of 6.2 eV on Ni, so the longitudinal modes and the highest frequency are less sure than the rest.", "The sums over the modes are given whether or not the crystal survives to each temperature, and leave out anharmonicity, thermal expansion and the spins' part.", "An instability between the calculated wavevectors could be missed, as could a weak one to a uniform strain.", "The Debye temperature is that of a Debye spectrum with the same mean frequency, and can lie far from the usual one, which rests on the sound waves.", "The dispersion's lines are in the reciprocal axes of the conventional cell, and run from Γ up to the wave that doubles the primitive cell. A point with * is interpolated, which is least sure for the lowest branches, and can make a real mode imaginary. At ζ = 0 the longitudinal modes have their shift for that direction.", "Wavevectors q are in the reciprocal axes of the conventional cell.", "The vibrations are calculated without spin–orbit coupling, which can shift them with such heavy atoms.", "The remaining notes are on the crystal's structure and ground state.", "In our tests on oxides of divalent Mn or Ni, the gap in r²SCAN with a U was mostly too narrow, by up to 1.8 eV.", "With spin–orbit coupling a gap in r²SCAN+U is usually too narrow, so it needn't be nearer the real one than the gap without.", "r²SCAN+U can choose the wrong magnetic order, or give one to a crystal that really has none."], "caution": "The crystal's structure or ground state is in some doubt; see the notes after the results.", "values": {"has_imaginary_modes": false, "highest_frequency_cm-1": 644, "optical_frequencies_at_gamma_cm-1": [55, 65, 69, 70, 72, 78, 79, 107, 108, 117, 121, 126, 132, 150, 166, 196, 197, 210, 212, 218, 227, 230, 232, 234, 242, 246, 252, 255, 256, 260, 272, 279, 290, 300, 326, 333, 340, 343, 366, 367, 382, 385, 410, 421, 433, 433, 436, 457, 464, 464, 469, 495, 500, 507, 560, 632, 640], "frequencies_at_zone_boundary_cm-1": {"q = (1/2, 1/2, 1/2)": [25, 25, 55, 55, 64, 64, 72, 72, 74, 74, 123, 123, 141, 141, 146, 146, 166, 166, 170, 170, 187, 187, 202, 202, 205, 205, 235, 235, 239, 239, 256, 256, 279, 279, 286, 286, 319, 319, 345, 345, 351, 351, 378, 378, 411, 411, 433, 433, 441, 441, 469, 469, 485, 485, 521, 521, 565, 565, 638, 638], "q = (0, 1/2, 1/2)": [34, 34, 60, 60, 62, 62, 75, 75, 85, 85, 106, 106, 136, 136, 162, 162, 176, 176, 190, 190, 195, 195, 200, 200, 220, 220, 230, 230, 233, 233, 240, 240, 279, 279, 289, 289, 326, 326, 349, 349, 356, 356, 379, 379, 412, 412, 421, 421, 442, 442, 469, 469, 483, 483, 504, 504, 583, 583, 640, 640], "q = (1/2, 0, 0)": [37, 43, 53, 53, 61, 68, 68, 75, 80, 89, 89, 100, 134, 147, 148, 162, 179, 181, 182, 185, 191, 195, 205, 206, 214, 215, 221, 239, 241, 244, 248, 248, 252, 268, 283, 284, 304, 320, 326, 335, 347, 355, 384, 401, 401, 408, 413, 438, 452, 455, 472, 475, 487, 488, 502, 533, 559, 586, 640, 644], "q = (0, 0, 1/2)": [46, 46, 53, 53, 65, 65, 79, 79, 90, 90, 102, 102, 126, 126, 134, 134, 179, 179, 197, 197, 211, 211, 224, 224, 229, 229, 241, 241, 246, 246, 251, 251, 268, 268, 272, 272, 322, 322, 345, 345, 367, 367, 380, 380, 420, 420, 430, 430, 438, 438, 464, 464, 479, 479, 498, 498, 576, 576, 637, 637], "q = (1/2, 1/2, 0)": [47, 47, 54, 54, 70, 70, 74, 74, 81, 81, 103, 103, 141, 141, 149, 149, 163, 163, 172, 172, 181, 181, 191, 191, 223, 223, 224, 224, 242, 242, 250, 250, 267, 267, 284, 284, 335, 335, 350, 350, 358, 358, 369, 369, 414, 414, 428, 428, 444, 444, 465, 465, 500, 500, 502, 502, 571, 571, 640, 640], "q = (0, 1/2, 0)": [52, 52, 56, 56, 57, 57, 74, 74, 87, 87, 100, 100, 136, 136, 157, 157, 172, 172, 192, 192, 197, 197, 206, 206, 216, 216, 225, 225, 232, 232, 243, 243, 285, 285, 295, 295, 325, 325, 348, 348, 364, 364, 369, 369, 412, 412, 429, 429, 449, 449, 465, 465, 489, 489, 493, 493, 583, 583, 638, 638], "q = (1/2, 0, 1/2)": [53, 53, 57, 57, 60, 60, 71, 71, 80, 80, 101, 101, 126, 126, 136, 136, 181, 181, 183, 183, 191, 191, 193, 193, 220, 220, 233, 233, 244, 244, 248, 248, 260, 260, 297, 297, 330, 330, 341, 341, 346, 346, 373, 373, 408, 408, 432, 432, 455, 455, 463, 463, 494, 494, 518, 518, 567, 567, 641, 641]}, "dispersion_cm-1": {"(ζ, 0, 0)": {"ζ = 0": [0, 0, 0, 61, 65, 69, 70, 78, 79, 94, 107, 108, 117, 121, 132, 150, 159, 166, 196, 202, 210, 212, 225, 227, 232, 233, 242, 246, 252, 254, 256, 260, 269, 272, 279, 290, 300, 333, 340, 343, 366, 367, 382, 385, 410, 420, 423, 433, 436, 457, 463, 464, 464, 476, 500, 507, 560, 571, 632, 640], "ζ = 1/4*": [42, 43, 54, 58, 63, 64, 72, 84, 85, 88, 91, 101, 121, 131, 150, 154, 158, 174, 180, 185, 195, 204, 220, 222, 228, 234, 235, 237, 240, 243, 250, 257, 261, 266, 280, 288, 315, 323, 336, 346, 354, 357, 366, 392, 407, 416, 431, 433, 447, 448, 467, 469, 480, 490, 497, 515, 565, 577, 636, 640], "ζ = 1/2": [37, 43, 53, 53, 61, 68, 68, 75, 80, 89, 89, 100, 134, 147, 148, 162, 179, 181, 182, 185, 191, 195, 205, 206, 214, 215, 221, 239, 241, 244, 248, 248, 252, 268, 283, 284, 304, 320, 326, 335, 347, 355, 384, 401, 401, 408, 413, 438, 452, 455, 472, 475, 487, 488, 502, 533, 559, 586, 640, 644]}, "(0, ζ, 0)": {"ζ = 0": [0, 0, 0, 55, 65, 69, 71, 72, 78, 79, 107, 108, 121, 126, 132, 150, 153, 166, 197, 201, 212, 212, 218, 230, 232, 234, 236, 246, 252, 255, 256, 260, 272, 278, 290, 297, 326, 333, 340, 341, 343, 367, 382, 385, 385, 412, 421, 433, 433, 457, 459, 464, 469, 491, 495, 500, 560, 595, 632, 640], "ζ = 1/4*": [33, 37, 57, 63, 63, 66, 70, 75, 75, 88, 98, 100, 109, 142, 145, 154, 166, 167, 180, 200, 206, 208, 219, 222, 224, 225, 226, 230, 241, 244, 247, 256, 282, 284, 292, 310, 310, 322, 339, 350, 355, 365, 375, 378, 408, 413, 421, 426, 443, 452, 465, 467, 472, 488, 494, 503, 567, 592, 635, 640], "ζ = 1/2": [52, 52, 56, 56, 57, 57, 74, 74, 87, 87, 100, 100, 136, 136, 157, 157, 172, 172, 192, 192, 197, 197, 206, 206, 216, 216, 225, 225, 232, 232, 243, 243, 285, 285, 295, 295, 325, 325, 348, 348, 364, 364, 369, 369, 412, 412, 429, 429, 449, 449, 465, 465, 489, 489, 493, 493, 583, 583, 638, 638]}, "(0, 0, ζ)": {"ζ = 0": [0, 0, 0, 60, 65, 69, 70, 78, 79, 107, 108, 117, 121, 124, 132, 145, 157, 166, 196, 200, 210, 212, 218, 227, 232, 234, 242, 246, 252, 253, 256, 260, 272, 279, 280, 290, 300, 327, 340, 343, 366, 367, 382, 385, 410, 411, 422, 433, 436, 443, 457, 464, 464, 494, 500, 507, 560, 570, 632, 640], "ζ = 1/4*": [30, 30, 49, 56, 62, 67, 72, 80, 82, 97, 100, 114, 124, 125, 131, 143, 164, 177, 193, 199, 210, 216, 217, 225, 230, 237, 241, 242, 244, 252, 258, 259, 269, 270, 274, 277, 314, 325, 344, 344, 360, 375, 377, 384, 414, 418, 425, 432, 437, 441, 461, 464, 466, 495, 495, 502, 568, 574, 634, 639], "ζ = 1/2": [46, 46, 53, 53, 65, 65, 79, 79, 90, 90, 102, 102, 126, 126, 134, 134, 179, 179, 197, 197, 211, 211, 224, 224, 229, 229, 241, 241, 246, 246, 251, 251, 268, 268, 272, 272, 322, 322, 345, 345, 367, 367, 380, 380, 420, 420, 430, 430, 438, 438, 464, 464, 479, 479, 498, 498, 576, 576, 637, 637]}}, "density_of_states": {"bin_width_cm-1": 40, "percent_of_modes": [2, 13, 6, 6, 10, 12, 9, 4, 8, 4, 7, 6, 6, 0, 3, 2, 1]}, "mean_frequency_cm-1": 277, "mean_frequency_by_element_cm-1": {"Bi": 95, "Ni": 202, "Zr": 217, "O": 361}, "debye_temperature_of_the_mean_frequency_K": 532, "widest_gap_cm-1": 37, "branch_groups": [{"branches": 56, "range_cm-1": [0, 533], "kinetic_energy_percent": {"O": 57, "Bi": 21, "Ni": 11, "Zr": 11}}, {"branches": 2, "range_cm-1": [558, 595], "kinetic_energy_percent": {"O": 92}}, {"branches": 2, "range_cm-1": [632, 644], "kinetic_energy_percent": {"O": 99}}], "zero_point_energy_meV_per_atom": 51.6, "vibrational_free_energy_meV_per_atom": {"50 K": 51, "100 K": 48, "200 K": 35, "298 K": 13, "600 K": -94, "1000 K": -292}, "vibrational_entropy_J_per_K_mol_atoms": {"50 K": 2.8, "100 K": 7.9, "200 K": 17.6, "298 K": 25.4, "600 K": 41.2, "1000 K": 53.6}, "isochoric_heat_capacity_J_per_K_mol_atoms": {"50 K": 4.7, "100 K": 10.4, "200 K": 17.7, "298 K": 20.9, "600 K": 23.8, "1000 K": 24.5}, "isochoric_specific_heat_at_298_K_J_per_g_K": 0.315, "mean_on_site_force_constant_N_per_m": {"Bi": 173, "Ni": 154, "Zr": 312, "O": 141}, "rms_displacement_along_one_axis_at_298_K_Å": {"Bi": 0.09, "Ni": 0.071, "Zr": 0.074, "O": 0.094}, "rms_displacement_along_one_axis_at_0_K_Å": {"Bi": 0.034, "Ni": 0.04, "Zr": 0.034, "O": 0.06}, "rms_displacement_by_axis_at_298_K_Å": {"Bi": {"a": 0.081, "b": 0.084, "c": 0.096}, "Ni": {"a": 0.072, "b": 0.073, "c": 0.07}, "Zr": {"a": 0.076, "b": 0.076, "c": 0.069}, "O": {"a": 0.09, "b": 0.094, "c": 0.095}}}, "structure": {"cell": {"a": 5.523, "b": 5.862, "c": 9.658, "beta": 124.34}, "sites": [["Bi", "4e", 0.241, 0.0439, 0.7516], ["Ni", "2a", 0, 0, 0], ["Zr", "2d", 0.5, 0, 0.5], ["O", "4e", 0.1312, 0.1883, 0.4471], ["O", "4e", 0.2662, 0.693, 0.4465], ["O", "4e", 0.3638, 0.035, 0.2485]], "relaxed_in": "r²SCAN+U (U = 2.4 eV on Ni)", "starting_structure": "a calculated one from the Alexandria database"}, "ground_state": {"method": "r²SCAN+U", "program": "dft", "energy_above_hull_meV_per_atom": 75, "magnetic_order": "antiferromagnetic"}, "notes_on_the_results": {"notes": ["The optical frequencies at Γ are without the shift of the longitudinal modes, which takes none above the highest.", "The zone's boundary is listed only where a wave doubles the cell. The softest mode there has 77% of its kinetic energy on Bi and 13% on Zr.", "The forces are those of its calculated antiferromagnetic order at 0 K.", "The remaining notes are on the crystal's structure and ground state.", "The ground state's band edges weren't searched for again with spin–orbit coupling, so its gap with that may be too wide."]}, "run_times": {"this_property": ["r²SCAN+U single point, 146 runs (spin-polarised): from 47 s (40 atoms, 32 k-points) to 8.3 min (80 atoms, 16 k-points) on 16 vCPUs, summing to 7.7 h.", "PBEsol+U single point (40 atoms, 16 k-points, spin-polarised): 56 s on 4 vCPUs (Intel Xeon).", "PBEsol+U single point (40 atoms, 80 k-points, spin-polarised): 59 s on 16 vCPUs (Intel Xeon).", "PBEsol+U relaxation (40 atoms, 16 k-points, spin-polarised, 6 steps): 20 s on 16 vCPUs (AMD EPYC).", "PBEsol+U single point with band energies, 2 runs (40 atoms, 80 k-points, spin-polarised): 79 s (bands at 61 k-points) and 2.2 min (bands at 33 k-points) on 16 vCPUs (Intel Xeon).", "PBEsol+U DFPT permittivity and Born charges with their ground state (40 atoms, 32 k-points, further k-points of its own for the field's response, spin-polarised): 3.0 min on 16 vCPUs (Intel Xeon).", "phonopy, phonon spectrum and thermal properties from given force constants (20 atoms): 6 s on 4 vCPUs (AMD EPYC).", "phonopy, phonon density of states from given force constants (20 atoms): 3 s on 4 vCPUs (AMD EPYC).", "phonopy, phonon dispersion from given force constants (20 atoms): 2 s on 4 vCPUs (AMD EPYC).", "Together these used 125 vCPU-hours."]}}